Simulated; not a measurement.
{"formula": "LaAu6", "space_group": "C2/c", "property": "plasma frequency and Fermi velocity", "method": {"name": "r²SCAN", "program": "The DFT code and BoltzTraP2 26.3.1", "known_error": "In our tests on 28 metals, its plasma frequencies missed the measured ones by 13% in the median and were mostly too high, most of all in the magnets Fe and FeSn, at 1.7 and 2.6 times the measured."}, "notes": ["BoltzTraP2 interpolated the bands from 12875 irreducible k-points. The sums over the Fermi surface are at 300 K, without spin–orbit coupling. The plasma frequency is Drude's, unscreened. All electrons are taken to have one mean free path λ, which isn't calculated. Correlations that make electrons heavier are left out."], "caution": "The crystal's structure or ground state is in some doubt; see the notes after the results.", "values": {"plasma_frequency_eV": 3.58, "rms_fermi_velocity_1e5_m_per_s": 5.24, "resistivity_times_mean_free_path_1e-16_ohm_m2": 22.5, "lowest_plasma_frequency_eV": 2.79, "highest_plasma_frequency_eV": 4.6, "resistivity_times_mean_free_path_along_best_axis_1e-16_ohm_m2": 15.0, "resistivity_times_mean_free_path_along_worst_axis_1e-16_ohm_m2": 32.8}, "structure": {"cell": {"a": 7.914, "b": 7.941, "c": 9.083, "beta": 99.6}, "sites": [["La", "4e", 0, 0.19, 0.25], ["Au", "8f", 0.1002, 0.4387, 0.6365], ["Au", "8f", 0.1451, 0.1844, 0.8747], ["Au", "8f", 0.1971, 0.0828, 0.582]], "relaxed_in": "r²SCAN", "starting_structure": "a calculated one from the Open Quantum Materials Database"}, "ground_state": {"method": "r²SCAN", "program": "dft", "energy_above_hull_meV_per_atom": 0, "magnetic_order": "none"}, "notes_on_the_results": {"notes": ["The plasma frequency is 4.60 eV at 13° from [10−1], 3.06 at 21° from [101] and 2.79 along b, with a root mean square of 3.58. On their own k-mesh, these sums have 0.36 states per eV and atom at the Fermi level.", "The resistivity times λ is 15.0 × 10⁻¹⁶ Ω m² at 8° from [10−1], 27.6 at 16° from [101] and 32.8 along b, with a harmonic mean of 22.5.", "The remaining notes are on the crystal's structure and ground state.", "Learned potentials relaxed some other structures of this formula and put them higher, and DFT didn't calculate them, so one may still be lower."]}, "run_times": {"this_property": ["r²SCAN single point with band energies, 36 runs (14 atoms, 147 k-points): from 17 s (bands at 88 k-points) to 60 s (bands at 715 k-points) on 16 vCPUs (AMD EPYC), summing to 27 min.", "BoltzTraP2, band interpolation and Boltzmann transport, 4 runs (14 atoms, 6 bands): from 4 s (88 irreducible k-points) to 14 s (1,514 irreducible k-points) on 4 vCPUs (AMD EPYC), summing to 28 s.", "BoltzTraP2, band interpolation and Boltzmann transport, 2 runs (14 atoms, 6 bands): 49 s (4,472 irreducible k-points) and 14 min (12,875 irreducible k-points) on 32 vCPUs (AMD EPYC).", "Together these used 15 vCPU-hours."]}}